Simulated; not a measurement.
{"formula": "YFe3(BO3)4", "space_group": "R32", "property": "lattice thermal conductivity", "of": {"temperature_K": 300}, "method": {"name": "harmonic phonons by finite displacements in r²SCAN+U", "program": "Our DFT code for the forces and phonopy 4.13 for the interpolation, with our own scripts for the force constants and sums", "known_error": "In our tests of r²SCAN, 11 of 136 crystals with a measured structure had an imaginary mode, and in 7 crystals whose lowest mode was at 20i to 73i cm⁻¹, VASP's lay within 9 cm⁻¹ of it."}, "notes": ["Wavevectors q are in the reciprocal axes of the conventional cell.", "The remaining notes are on the crystal's structure and ground state.", "In our tests on oxides, the gap in r²SCAN with a U missed measured ones by 0.5 eV on average, and was about as often too wide as too narrow.", "r²SCAN+U can choose the wrong magnetic order, or give one to a crystal that really has none."], "structure": {"cell": {"a": 9.555, "c": 7.577}, "sites": [["Y", "3a", 0, 0, 0], ["Fe", "9d", 0.5481, 0, 0], ["B", "3b", 0, 0, 0.5], ["B", "9e", 0.4499, 0, 0.5], ["O", "9e", 0.5933, 0, 0.5], ["O", "9e", 0.8561, 0, 0.5], ["O", "18f", 0.0229, 0.2094, 0.1808]], "relaxed_in": "r²SCAN+U (U = 2.5 eV on Fe)", "starting_structure": "a calculated one from the Materials Project"}, "values": {"conductivity_W_per_m_K": null}, "ground_state": {"method": "r²SCAN+U", "program": "our DFT code", "energy_above_hull_meV_per_atom": 17, "magnetic_order": "antiferromagnetic"}, "notes_on_the_results": {"notes": ["No conductivity was calculated, since the Boltzmann equation needs every phonon to be real.", "There are imaginary modes at 1 of the 5 wavevectors that were calculated. The lowest calculated mode is 43i cm⁻¹ at q = (1, 0, 0), a wave that triples the cell. It has 81% of its kinetic energy on O and 13% on Fe. O moves furthest. So the crystal would distort at 0 K, unless zero-point motion prevents it. Heat can make such a structure stable, which harmonic phonons can't show."]}, "run_times": {"this_property": ["Our DFT code, r²SCAN+U single point, 123 runs (spin-polarised): from 20 s (40 atoms, 4×4×4 k-mesh) to 96 s (120 atoms, 18 k-points) on 16 vCPUs (AMD EPYC), summing to 1.9 h.", "Our DFT code, PBEsol+U single point (40 atoms, 3×3×3 k-mesh, spin-polarised): 26 s on 4 vCPUs (AMD EPYC).", "Our DFT code, PBEsol+U single point (40 atoms, 108 k-points, spin-polarised): 17 s on 16 vCPUs (AMD EPYC).", "Our DFT code, PBEsol+U relaxation (40 atoms, 3×3×3 k-mesh, spin-polarised, 6 steps): 18 s on 16 vCPUs (AMD EPYC).", "Our DFT code, PBEsol+U single point with band energies, 2 runs (40 atoms, 108 k-points, spin-polarised): 39 s (bands at 28 k-points) and 44 s (bands at 43 k-points) on 16 vCPUs (AMD EPYC).", "Our DFT code, PBEsol+U DFPT permittivity and Born charges with their ground state (40 atoms, 50 k-points, further k-points of its own for the field's response, spin-polarised): 43 s on 16 vCPUs (AMD EPYC).", "phonopy, phonon spectrum and thermal properties from given force constants (20 atoms): 5 s on 4 vCPUs (AMD EPYC).", "phonopy, phonon density of states from given force constants (20 atoms): 3 s on 4 vCPUs (AMD EPYC).", "Together these used 30 vCPU-hours."]}}